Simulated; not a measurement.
{"formula": "Fe6NiRh5", "space_group": "Immm", "property": "magnetocrystalline anisotropy and orbital moments", "method": {"name": "r²SCAN with spin–orbit coupling, in the projected form, by second variation, summed by tetrahedra, without the spins' canting", "program": "dft", "known_error": "On 20 ferromagnetic metals in our tests, given their measured structures and orders, it had the measured easy direction for 16 and the anisotropy constant within a factor of two for 10, but another order can reverse its sign. r²SCAN has no unique form for spins that can tilt. On 60 random magnets with small cells, in the DFT code but with smearing, older PAW data and coarser k-meshes, the spin–orbit part in its multicollinear form, which we trust less, differed from the projected form's by a median of 21%, and had the other sign for 6."}, "notes": ["These values belong to the calculated collinear order, which may well not be the real one, and another order would have others.", "The anisotropy is for 0 K, and includes the dipolar energy. We haven't tested the orbital moments against measurements.", "An element's sites are numbered as they come in the structure.", "The remaining notes are on the crystal's structure and ground state.", "r²SCAN puts the magnetic metals Cr, Fe and Co too low in energy beside many of their compounds, so one that has been made can seem unstable, most of all where that element is among its competing phases.", "r²SCAN can give a metal moments that are too large, or that the real one lacks, and can choose the wrong order."], "caution": "Some of these results are doubtful; see the notes after them.", "values": {"anisotropy_constant_MJ_per_m3": 0.028, "anisotropy_energy_meV_per_magnetic_atom": 0.0039, "easy_axis": "c", "hard_axis": "a", "direction_is_clear_of_the_k_point_error": false, "spin_magnetisation_T": 1.89, "orbital_moments_μB": {"spins along c": {"Fe1": 0.06, "Fe2": 0.069, "Ni": 0.048, "Rh1": 0.066, "Rh2": 0.063, "Rh3": 0.063}, "spins along b": {"Fe1": 0.064, "Fe2": 0.067, "Ni": 0.041, "Rh1": 0.06, "Rh2": 0.066, "Rh3": 0.064}}}, "structure": {"cell": {"a": 4.218, "b": 5.893, "c": 12.66}, "sites": [["Fe", "4g", 0, 0.2425, 0], ["Fe", "8l", 0, 0.254, 0.3358], ["Ni", "2b", 0, 0.5, 0.5], ["Rh", "2c", 0.5, 0.5, 0], ["Rh", "4i", 0, 0, 0.1665], ["Rh", "4j", 0.5, 0, 0.334]], "relaxed_in": "r²SCAN", "starting_structure": "a calculated one from the Alexandria database"}, "ground_state": {"method": "r²SCAN", "program": "dft", "energy_above_hull_meV_per_atom": 41, "magnetic_order": "ferromagnetic"}, "notes_on_the_results": {"notes": ["Spin–orbit coupling is added to the collinear state by second variation. In r²SCAN the spin moments within atomic spheres are Fe1 3.36, Fe2 3.38, Ni 0.72, Rh1 1.06, Rh2 1.06, Rh3 1.07 μB. The magnetic atoms are taken to be those of Fe1, Fe2 and Ni.", "The easiest direction comes out as c. Spins along b cost 0.0039 meV per magnetic atom more, and along a, the hardest, 0.0127. The barrier between the first two is K = 0.028 MJ/m³, to within about 0.056 from the k-points and how they are summed. K is too near its error, so which direction is easier isn't settled.", "In meV per magnetic atom, the energy along b less that along c is made of +0.0021 from spin–orbit coupling in second variation with smearing, +0.0032 from removing the smearing and −0.0014 from the dipolar fields between the atoms (without a sample's shape). Half the change in each element's spin–orbit energy is Fe −0.0117, Ni −0.0049, Rh +0.0178. That splits what two elements cause together equally between them, and would add up to the first part if second order were exact. The shares leave out what removing the smearing adds, so they are at best a rough guide to which element causes the anisotropy.", "Orbital moments are means over a site's atoms, projected on orthogonalised (Löwdin) atomic orbitals, in second variation, and positive where parallel to the atom's spin.", "The anisotropy field 2|K|/M would be 0.0368 T and the hardness 0.10, but no field, magnetic hardness or energy product is given as a value, since K's sign isn't settled.", "The elements' parts nearly cancel, so second variation may be far off a self-consistent result.", "The dipolar part is summed over the spin density of the run without spin–orbit coupling. It leaves out each atom's field on itself, taking an atom to be all the points that lie nearest to it. With touching spheres as the atoms, it would be −0.0013 meV per magnetic atom, in place of −0.0014.", "In its projected form, r²SCAN sees the spin density only along the direction that is being tested, so a tilt of the spins away from that direction has no exchange field. Symmetry lets the spins cant when they lie along some of these directions. The projected form leaves out the energy of that canting, which can exceed the whole anisotropy, and reverse its sign.", "The finest k-mesh has 1,944 points. The directions' energies are summed on it by tetrahedra, which have no smearing but converge more slowly with the k-mesh. The density, the spin and orbital moments and the elements' shares have a Gaussian smearing of 0.1 eV. The PAW data and the cutoff, of 561 eV, are the defaults of the DFT code.", "The remaining notes are on the crystal's structure and ground state.", "The crystal's relaxation moved far from the starting structure.", "The ground state leaves out spin–orbit coupling, which is strong on Rh, and can change or remove the moments, and with them the order and any gap."]}, "run_times": {"this_property": ["r²SCAN single point (12 atoms, 243 k-points, spin-polarised): 90 s on 4 vCPUs (Intel Xeon).", "NumPy and SciPy, dipolar sum over the spin density: 10 s on 4 vCPUs (Intel Xeon).", "r²SCAN single point with force-theorem magnetic anisotropy, continued from the converged state (12 atoms, 243 k-points, 1,944-point k-mesh for the non-self-consistent bands, spin-polarised): 8.8 min on 4 vCPUs (Intel Xeon).", "Together these used 42 vCPU-minutes."]}}